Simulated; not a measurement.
{"formula": "KTl2WF6", "space_group": "P2_1/c", "property": "magnetic ordering temperature, exchange couplings and magnons", "method": {"name": "r²SCAN+U (U = 3 eV on W) fit to collinear orders' energies, with a classical Monte Carlo", "program": "The DFT code and UppASD 6.0.2", "known_error": "On oxides and fluorides with a U it was mostly too low, and came within a quarter of the measured ordering temperature for 7 of 9 in our first test but only 1 of 11 in a second, where it gave 0.1 to 2 times the measured one, and it was far too high for a ferromagnetic iodide."}, "notes": ["These values belong to the calculated collinear order, which may well not be the real one, and another order would have others.", "The couplings are from the energies of collinear orders, with the relaxed crystal held. 17 runs were made, in cells of up to 40 atoms. The k-meshes have 12 to 24 points.", "The Curie–Weiss temperature is much rougher than an ordering temperature, and can have the wrong sign where couplings compete.", "A coupling's neighbours are the number of such pairs that an atom of its first site has, on average.", "With the same couplings, quantum spins S would have mean-field and Curie–Weiss temperatures (S + 1)/S times as large as these classical ones.", "With a U the couplings and magnons may still be too strong. Classical spins order too low, which can hide that in the temperature.", "The values leave out spin–orbit coupling.", "The remaining notes are on the crystal's structure and ground state.", "The gap in r²SCAN+U may be too narrow, but a U on Mo or W can also open a gap in a crystal that is really a metal.", "The magnetic orders were compared without spin–orbit coupling, which is strong on W, and can change which is lowest.", "r²SCAN+U can choose the wrong magnetic order, or give one to a crystal that really has none."], "caution": "The crystal's structure or ground state is in some doubt; see the notes after the results.", "values": {"curie_temperature_K": 0.65, "mean_field_temperature_K": 0.83, "curie_weiss_temperature_K": 0.83, "model_keeps_the_order": true, "magnon_bandwidth_meV": 0.23, "spin_wave_stiffness_meV_Å2": 0.94, "exchange_stiffness_pJ_per_m": 0.01, "mean_spins_with_what_they_induce_μB": {"W": 3.0}, "chief_couplings": [{"pair": "W–W", "distance_Å": 6.21, "neighbours": 2, "J_meV": 0.02}, {"pair": "W–W", "distance_Å": 6.39, "neighbours": 4, "J_meV": 0.03}, {"pair": "W–W", "distance_Å": 6.43, "neighbours": 4, "J_meV": 0.01}, {"pair": "W–W", "distance_Å": 6.62, "neighbours": 2, "J_meV": 0.0}, {"pair": "W–W", "distance_Å": 9.06, "neighbours": 2, "J_meV": 0.0}, {"pair": "W–W", "distance_Å": 9.08, "neighbours": 2, "J_meV": 0.0}]}, "structure": {"cell": {"a": 6.215, "b": 6.618, "c": 11.037, "beta": 124.84}, "sites": [["K", "2a", 0, 0, 0], ["Tl", "4e", 0.23, 0.0385, 0.7375], ["W", "2d", 0.5, 0, 0.5], ["F", "4e", 0.2045, 0.1664, 0.4888], ["F", "4e", 0.2444, 0.7587, 0.4421], ["F", "4e", 0.3485, 0.052, 0.279]], "relaxed_in": "r²SCAN+U (U = 3 eV on W)", "starting_structure": "a calculated one from the Alexandria database"}, "ground_state": {"method": "r²SCAN+U", "program": "dft", "energy_above_hull_meV_per_atom": 16, "magnetic_order": "ferromagnetic", "kind_of_order_is_decided_in_this_method": false}, "notes_on_the_results": {"notes": ["They are fitted to E = −Σ J e·e over pairs of unit vectors, so a positive J favours parallel spins. There are 6 couplings, out to 9.1 Å, which take in those of longer bonds. The fit has no separate term for one bond within that reach, at 9.08 Å, so its coupling is either missing or taken in by others. The fit misses the energies by 0.00 meV per spin, where those energies span 0.17 meV per spin.", "All of one atom's couplings add up to: W +0.22 meV.", "In the model this order is stable against every small turn, so no spiral, canting or other order lies lower.", "The magnons are from linear spin-wave theory without anisotropy. Their stiffness is the geometric mean of three principal values that run from 0.64 to 1.5 meV Å².", "The remaining notes are on the crystal's structure and ground state.", "The lowest calculated mixture of competing phases rests on the fitted energy of W, with which that metal's compounds are usually off by 0.1 eV for each of its atoms, and seldom by over 0.3. Alloys and other metal-rich compounds of W are left out in r²SCAN+U, and one of them might lower the mixture.", "The magnetic order is undecided, since the lowest states are too close to rank with confidence.", "The gap depends on the order: in r²SCAN+U and on the same k-points, another state, with opposed spins and no net moment, has a gap that is 0.06 eV wider."]}, "run_times": {"this_property": ["r²SCAN+U single point, 16 runs (spin-polarised): from 7 s (20 atoms, 24 k-points) to 35 s (40 atoms, 18 k-points) on 16 vCPUs, summing to 4.5 min.", "r²SCAN+U single point (20 atoms, 24 k-points, spin-polarised): 41 s on 4 vCPUs (Intel Xeon).", "UppASD, classical Heisenberg Monte Carlo temperature scan with the model's ground state and spin waves (2 spins and 16 couplings per cell, supercells of some thousands of spins): 15 s on 16 vCPUs (Intel Xeon).", "Together these used 79 vCPU-minutes."]}}